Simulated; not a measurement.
{"formula": "Ca5MgTe6", "space_group": "C2/m", "property": "point defect", "of": {"defect": "Li on Mg's site"}, "method": {"name": "r²SCAN+rVV10 supercell at one k-point, searched from several starting structures in PBEsol, corrected for its size, and set against HSE06's band edges", "program": "VASP 6.6.1, with our DFT code for the band edges and the permittivity, and pydefect 0.10.1 for the correction", "known_error": "Twenty-four acceptors' levels were 0.26 eV from measured ones on average, and mostly too deep; formation energies were 0.5 eV off for Schottky and Frenkel pairs, nearly all in halides, and a like calculation of neutral oxygen vacancies was 0.8 eV off."}, "notes": ["Charges from +1 to −1 were calculated, in a supercell of 48 atoms whose images lie 11.8 Å apart. There, at one mean-value k-point, away from Γ, VASP relaxed nine defect structures with PBEsol, and then, with r²SCAN+rVV10, the best at each charge that the defect held. A relaxation stops, often at its first step in the second functional, once it is predicted to gain under 4 meV more in the first or 8 meV in the second, and that gain is counted. One that runs out of steps may have up to 50 meV left. The size correction (after Kumagai and Oba) uses a static permittivity of 13.2 to 13.5 by axis.", "Only the nearest neighbours are listed, so longer bonds may be left out.", "The remaining notes are on the crystal's structure and ground state.", "The gap in r²SCAN+rVV10 is typically 20 to 30% too narrow, by our tests.", "With spin–orbit coupling a gap in r²SCAN+rVV10 is usually too narrow, so it needn't be nearer the real one than the gap without."], "structure": {"cell": {"a": 7.693, "b": 13.328, "c": 7.691, "beta": 109.49}, "sites": [["Ca", "2a", 0, 0, 0], ["Ca", "4g", 0, 0.3307, 0], ["Ca", "4h", 0, 0.166, 0.5], ["Mg", "2d", 0, 0.5, 0.5], ["Te", "4i", 0.2592, 0, 0.7438], ["Te", "8j", 0.2425, 0.3384, 0.7435]], "relaxed_in": "r²SCAN+rVV10", "starting_structure": "a calculated one from the Alexandria database"}, "values": {"host_band_gap_eV": 2.37, "stable_charges": [0, -1], "transition_levels": [{"charges": "0/-1", "above_valence_band_eV": 0.04, "below_conduction_band_eV": 2.34, "kind": "shallow acceptor"}], "formation_energy_with_fermi_level_at_valence_band_top_eV": {"+1": 1.46, "0": 0.84, "-1": 0.88}, "formation_energy_with_fermi_level_in_mid_gap_eV": -0.31, "growth_for_these_energies": {"favours_the_defect": "most", "chemical_potentials_from_elements_at_0_K_eV": {"Li": -1.72, "Mg": -1.97}, "in_equilibrium_with": ["the phases into which the crystal would decompose, in its place", "solid MgTe from the Materials Project", "solid Li₂Te from the Materials Project", "solid MgTe₂ from the Materials Project"]}}, "ground_state": {"method": "r²SCAN+rVV10", "program": "our DFT code", "energy_above_hull_meV_per_atom": 21, "magnetic_order": "none"}, "repeats": [{"of": "the study of a defect", "report": ["With r²SCAN+rVV10, our DFT code recomputed the charge states that are stable or nearly so, on VASP's structures, with its own PAW files and elemental energies. The conditions of growth, the permittivity and HSE06's shift of the band edges weren't recomputed. Our DFT code's orbitals weren't examined, so VASP's runs decide which states count, and which of them move with a band edge. VASP's values are in brackets. Counting from the valence-band top, it has (0/−1) shallow, about 0.036 eV from the valence-band top by a hydrogen-like model (shallow, about 0.036 eV from the valence-band top by a hydrogen-like model). The defect's formation energy in mid-gap is −0.28 eV (−0.31 eV). A shallow level comes from our DFT code's own mass, but the search for a deeper state wasn't repeated.", "VASP finds no donor level, and the states that our DFT code repeated give none. A shallow level is a hydrogen-like estimate from our DFT code's own mass, and the search for a deeper state wasn't repeated."], "run_times": {"this_calculation": ["Our DFT code, r²SCAN+rVV10 single point, 2 runs (48 atoms, 1 k-point): 38 s (charged cell) and 46 s on 4 vCPUs (Intel Xeon).", "pydefect, finite-size charge corrections: 2 s on 4 vCPUs (Intel Xeon).", "Our DFT code, r²SCAN+rVV10 single point with band energies (12 atoms, 4×4×4 k-mesh, bands at 4 k-points): 23 s on 4 vCPUs (Intel Xeon).", "Our DFT code, r²SCAN+rVV10 single point with band energies (12 atoms, 4×4×4 k-mesh, bands at 26 k-points): 16 s on 16 vCPUs (Intel Xeon).", "Together these used 12 vCPU-minutes."]}}], "notes_on_the_results": {"notes": ["Aligned by the mean electrostatic potential, HSE06's valence-band top lies 0.24 eV below r²SCAN+rVV10's, and its conduction-band bottom 0.17 eV above r²SCAN+rVV10's, whose gap is 1.96 eV with the supercell's settings. These values leave out spin–orbit coupling, which narrows the ground state's gap by 0.27 eV. Unless it is said below, a deep level stays put while those edges move, so its depth changes by that edge's shift.", "The level (0/−1) is shallow: no deeper state of its hole was found by a search that began in PBEsol, and a hydrogen-like model with a calculated band mass of 0.48 free-electron masses binds it by roughly 0.036 eV. No positive state was found to be stable in the gap (though the crossing (+1/−1) lies only 0.29 eV inside the valence band).", "At a charge of −1, it has 6 Te at 3.11 to 3.14 Å, where Mg had 6 Te at 3.05 Å.", "At a charge of +1 it or the atoms near it can rearrange, but the best such structure that was found misses being stable by 0.62 eV where it comes nearest: it has 6 Te at 2.79 to 3.26 Å, where Mg had 6 Te at 3.05 Å, and lies 0.6 Å off the site, and two Te have formed a bond of 2.95 Å.", "These energies put the crystal 21 meV per atom above its competing phases of other formulas, which is within the functional's error, so it is taken as level with them, which narrows the chemical potentials' range or fixes them.", "With the Fermi level less than 1.50 eV below the conduction-band bottom its energy is below zero, so it would form until it had pushed the Fermi level back."]}, "run_times": {"this_property": ["Our DFT code, r²SCAN single point, 2 runs (12 atoms): 12 s (3×3×3 k-mesh) and 20 s (5×5×5 k-mesh) on 4 vCPUs (AMD EPYC).", "Our DFT code, r²SCAN single point with band energies (12 atoms, 3×3×3 k-mesh, bands at 73 k-points): 13 s on 16 vCPUs (AMD EPYC).", "Our DFT code, r²SCAN single point with band energies, 2 runs (12 atoms, 3×3×3 k-mesh): 17 s (bands at 23 k-points) and 18 s (bands at 32 k-points) on 4 vCPUs (AMD EPYC).", "Our DFT code, HSE06 single point with band energies, 2 runs (12 atoms, 3×3×3 k-mesh): 82 s (bands at 1 k-point) and 2.7 min (bands at 3 k-points) on 16 vCPUs (AMD EPYC).", "Our DFT code, r²SCAN single point with band energies (12 atoms, 4×4×4 k-mesh, bands at 4 k-points): 11 s on 4 vCPUs (AMD EPYC).", "Our DFT code, r²SCAN DFPT Γ-point phonons, permittivity and Born charges with their ground state (12 atoms, 36 k-points, further k-points of its own for the field's response): 73 s on 16 vCPUs (AMD EPYC).", "pydefect, finite-size charge corrections, 11 runs: 2 to 3 s each on 4 vCPUs, summing to 24 s.", "Its runs, timed or not, include those on the perfect crystal, and any on an element, but not those behind its hull of competing phases."]}}